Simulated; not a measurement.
{"formula": "Ba2TmNbO6", "space_group": "Fm-3m", "property": "point defect", "of": {"defect": "Ba on Tm's site"}, "method": {"name": "r²SCAN supercell at one k-point, searched from several starting structures in PBEsol, relaxed in VASP, given its energies by single points in our DFT code, corrected for its size, and set against HSE06's band edges", "program": "VASP 6.6.1 for the supercells' structures, with our DFT code for their energies, our DFT code for the band edges and the permittivity, and pydefect 0.10.1 for the correction", "known_error": "This sort of defect wasn't checked systematically, but donors' levels deeper than 0.1 eV were 0.4 eV from measured ones on average, and anion vacancies' 0.6 eV; formation energies were 0.5 eV off for Schottky and Frenkel pairs, nearly all in halides, and a like calculation of neutral oxygen vacancies was 0.8 eV off. All those tests but the oxygen vacancies' had VASP's energies for the supercells, and not our DFT code's. The cells weren't relaxed again in our DFT code, which would usually change the energies only slightly."}, "notes": ["Charges from +1 to −1 were calculated, in a supercell of 60 atoms whose images lie 10.3 Å apart. There, at one mean-value k-point, away from Γ, VASP relaxed ten defect structures with PBEsol, and then, with r²SCAN, the best at each charge that the defect held. A relaxation stops, often at its first step in the second functional, once it is predicted to gain under 4 meV more in the first or 8 meV in the second, and that gain is counted. One that runs out of steps may have up to 50 meV left. The size correction (after Kumagai and Oba) uses a static permittivity of 45.", "Aligned by the mean electrostatic potential, HSE06's valence-band top lies 0.72 eV below r²SCAN's, and its conduction-band bottom 0.32 eV above r²SCAN's, whose gap is 3.46 eV with the supercell's settings. The 4f electrons of Tm are held in the core, so any band edge, level or trapping that they would bring is left out. Unless it is said below, a deep level stays put while those edges move, so its depth changes by that edge's shift.", "This Ba has no valence electron left to give once the defect's charge is −1, so at +1 the further holes are on the host's atoms. Only the nearest neighbours are listed, so longer bonds may be left out. In such a compound of Nb, HSE06's gap may be too wide as well as too narrow, and the levels' depths err with it. The edges' error also passes into the formation energies of charged states, and of those with a shallow or localised carrier.", "The remaining notes are on the crystal's structure and ground state.", "Tm is calculated as trivalent, with its 4f electrons held in the core, so their moment and levels are left out. Its PAW file is pslibrary's, regenerated with an added f projector that was set by agreement with VASP.", "Tm's empty 4f level may really lie below the conduction band, and narrow the gap.", "The gap in r²SCAN is usually too narrow, unless a real 4f level lies inside it."], "caution": "Some of these results are doubtful; see the notes after them.", "structure": {"cell": {"a": 8.396}, "sites": [["Ba", "8c", 0.25, 0.25, 0.25], ["Tm", "4a", 0, 0, 0], ["Nb", "4b", 0.5, 0.5, 0.5], ["O", "24e", 0.2622, 0, 0]], "relaxed_in": "r²SCAN", "starting_structure": "a calculated one from the Materials Project"}, "values": {"host_band_gap_eV": 4.5, "stable_charges": [1, -1], "further_charges_may_be_stable": true, "transition_levels": [{"charges": "+1/-1", "above_valence_band_eV": null, "below_conduction_band_eV": null}], "formation_energy_with_fermi_level_at_valence_band_top_eV": {"+1": null, "-1": 3.66}, "formation_energy_with_fermi_level_in_mid_gap_eV": 1.41, "growth_for_these_energies": {"favours_the_defect": "most", "chemical_potentials_from_elements_at_0_K_eV": {"Ba": -4.42, "Tm": -9.04}, "in_equilibrium_with": ["O₂ gas at 1000 K and 1 bar", "solid Ba₆Nb₂O₁₁ (structure by analogy)"]}, "opposite_growth": {"chemical_potentials_from_elements_at_0_K_eV": {"Ba": -2.38, "Tm": -3.6}, "in_equilibrium_with": ["solid Tm₂O₃ from the Materials Project", "solid Ba₂Nb₅O₉ from the Materials Project", "solid Tm₁₁Nb₃O₂₄ (structure by analogy)"], "adds_to_formation_energy_eV": 3.4}}, "ground_state": {"method": "r²SCAN", "program": "our DFT code", "energy_above_hull_meV_per_atom": 0, "magnetic_order_without_4f_moments": "none"}, "notes_on_the_results": {"notes": ["The formation energies and levels are from single points in our DFT code with r²SCAN, at the same k-point, on the structures that VASP relaxed: the perfect cell's and the defect's at charges of +1, 0 and −1, and also as the trapped hole distorts it. The elements' energies are our DFT code's too, as the chemical potentials are. The structures, the spins, the orbitals that decide which states count and the relaxation that follows a capture are VASP's. So are r²SCAN's own gap and band edges above. Our DFT code holds the 4f electrons of Tm in the core too, with an f projector that was set by agreement with VASP.", "At a charge of −1, it has 6 O at 2.41 to 2.54 Å, where Tm had 6 O at 2.20 Å, and lies 0.3 Å off the site, and 3 O atoms have moved 0.6 to 0.8 Å off their sites. At a charge of +1, it has 6 O at 2.44 to 2.90 Å, where Tm had 6 O at 2.20 Å, and lies 0.7 Å off the site, and one O atom has moved 1.7 Å away from the defect's site, and two O have formed a bond of 1.49 Å.", "The following capture's numbers are only for information, and aren't settled, since one of its two states is never stable. At a charge of 0 the defect can capture an electron from the conduction-band bottom, which frees 3.37 eV. The atoms then move, by 6.3 amu^½ Å in mass-weighted distance, and give 1.46 eV to phonons, so the emission peaks at 1.91 eV. Of that relaxation, 0.39 eV is the correction for the cell's size, mostly for the ions' polarisation beyond it. The motion and its forces are only those within the cell. By the forces that set off that motion, the phonons' mean energy is 57 meV, and so the Huang–Rhys factor is 26. That makes the band 0.68 eV wide at half its height in the cold, and 0.76 eV at 300 K. The two states' parabolas cross 0.63 eV up, which is the classical barrier to capture without light. Any error in HSE06's gap passes into these energies. This capture is at the level (0/−1), 1.13 eV above the valence-band top and 3.37 eV below the conduction-band bottom. That isn't among the levels above, since the state at a charge of 0 misses being stable by 0.09 eV where it comes nearest. In that state the hole traps itself. It is shared by two O, which close from 2.64 to 2.20 Å and hold 49% and 33% of its orbital.", "With the Fermi level at the valence-band top, the formation energy is 2.54 eV at a charge of 0. By these runs that charge is never stable.", "O₂ is taken as no richer than at 1000 K and 1 bar, and all else is at 0 K. With the Fermi level less than 0.83 eV below the conduction-band bottom its energy is below zero, so it would form until it had pushed the Fermi level back.", "Another form of this crystal is 1 meV per atom lower, so this one may be unstable to a distortion that this supercell can't hold.", "With two or more holes, this defect may have a lower structure than the search found, since two O atoms can then bond, and not every pair was tried. So the values that this is likeliest to change aren't given, and the others are for the structures that were found."]}, "run_times": {"this_property": ["Our DFT code, r²SCAN single point (10 atoms, 4×4×4 k-mesh): 6 s on 4 vCPUs (AMD EPYC).", "Our DFT code, HSE06 single point (10 atoms, 4×4×4 k-mesh): 11 s on 16 vCPUs (AMD EPYC).", "Our DFT code, r²SCAN single point with band energies (10 atoms, 5×5×5 k-mesh, bands at 4 k-points): 5 s on 4 vCPUs (AMD EPYC).", "Our DFT code, r²SCAN DFPT Γ-point phonons, permittivity and Born charges with their ground state (10 atoms, 4×4×4 k-mesh, 4×4×4 k-mesh for the field's response in a reduced basis, 8×8×8 k-mesh for the sum of the electric susceptibility): 3.4 min on 4 vCPUs (AMD EPYC).", "pydefect, finite-size charge corrections, 16 runs: 2 to 3 s each on 4 vCPUs (AMD EPYC), summing to 38 s.", "Our DFT code, r²SCAN single point, 5 runs (60 atoms, 1 k-point): from 10 s (charged cell) to 31 s (spin-polarised) on 16 vCPUs (Intel Xeon), summing to 90 s.", "Our DFT code, r²SCAN single point with band energies (10 atoms, 5×5×5 k-mesh, bands at 16 k-points): 9 s on 16 vCPUs (Intel Xeon).", "Its runs, timed or not, include those on the perfect crystal, and any on an element, but not those behind its hull of competing phases."]}}